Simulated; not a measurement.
{"formula": "Ni2MnIrO8", "space_group": "Cmmm", "property": "orbital make-up of the electronic states", "method": {"name": "r²SCAN+U (U = 2.4 eV on Ni and 1.7 eV on Mn), with Löwdin's projections of the states", "program": "our DFT code", "known_error": "In our tests on eleven compounds of Cr to Ni, VASP's U, which acts on other orbitals than our DFT code's, gave the d states 1 to 9 points more of the valence edge, in one made the lowest empty state another band's, and moved the d states' centre up by up to 0.4 eV and the anion's p down by up to 0.6 in the five where those were compared, while another choice of orbitals often changes a share by 10 to 60% of itself."}, "notes": ["Our DFT code projects the states on free atoms' orbitals, made orthogonal by Löwdin's method, and our own script averages over energy, so counts and shares are approximate.", "A shell's centre is the mean energy of the middle 80% of its filled states, over all its element's atoms, and its marks are the means around their 10% and 90% points. Its count includes its share of the bonds, so a formally empty shell has one too.", "What a shell has below the lowest energy that is counted, as in the 2s bands of N, O and F, is left out, so its count can be short.", "Energies are from the Fermi level, and states are counted down to −12 eV. A shell may have gaps between its marks, so its centre is a mean and needn't be a level. Weight in a distant band can pull a mark far out, and the centre too.", "The U lowers the filled states of the shell that it acts on and raises the empty ones, so these figures depend on its size.", "Densities of states are of both spins, and are converged to about 5%, except beside narrow peaks and in dips. Those at the Fermi level are averaged over about 0.1 eV, so beside a steep edge they take in its tail.", "The rest of the states lies in shells that aren't named, such as most elements' outer s, or in no orbital, as between the atoms. Most metals' empty p shells aren't projected on, so their neighbours' counts and shares take in part of that weight.", "These states are calculated without spin–orbit coupling, which would split Ir 5d.", "The remaining notes are on the crystal's structure and ground state.", "r²SCAN+U can choose the wrong magnetic order, or give one to a crystal that really has none."], "caution": "The crystal's structure or ground state is in some doubt; see the notes after the results.", "structure": {"cell": {"a": 6.232, "b": 6.453, "c": 5.949}, "sites": [["Ni", "4k", 0, 0, 0.2443], ["Mn", "2b", 0.5, 0, 0], ["Ir", "2c", 0.5, 0, 0.5], ["O", "4g", 0.2068, 0, 0], ["O", "4h", 0.2052, 0, 0.5], ["O", "8n", 0, 0.3114, 0.2464]], "relaxed_in": "r²SCAN+U (U = 2.4 eV on Ni and 1.7 eV on Mn)", "starting_structure": "a calculated one from the Alexandria database"}, "values": {"filled_shells": {"Ni 3d": {"electrons_per_atom": 8.1, "centre_eV": -3.23, "lower_mark_eV": -6.0, "upper_mark_eV": -1.2}, "Mn 3d": {"electrons_per_atom": 4.7, "centre_eV": -4.45, "lower_mark_eV": -6.6, "upper_mark_eV": -1.8}, "Ir 5d": {"electrons_per_atom": 6.1, "centre_eV": -5.2, "lower_mark_eV": -7.6, "upper_mark_eV": -0.9}, "O 2p": {"electrons_per_atom": 4.9, "centre_eV": -3.7, "lower_mark_eV": -6.9, "upper_mark_eV": -1.0}}, "states_at_the_fermi_level_per_eV_per_atom": 0.33, "mean_states_per_eV_per_atom_in_ranges_from_the_fermi_level": {"−1.5 to 0 eV": 0.62, "−0.3 to 0 eV": 0.27, "0 to 0.3 eV": 0.33, "0 to 1.5 eV": 0.28}, "shares_at_the_fermi_level_percent": {"O 2p": 65, "Ni 3d": 14, "Ir 5d": 14, "Mn 3d": 5, "the rest": 2}, "states_at_the_fermi_level_per_eV_per_atom_of_its_element": {"Ni 3d": 0.28, "Mn 3d": 0.18, "Ir 5d": 0.54, "O 2p": 0.32}}, "ground_state": {"method": "r²SCAN+U", "program": "our DFT code", "energy_above_hull_meV_per_atom": 98, "magnetic_order": "ferrimagnetic"}, "notes_on_the_results": {"notes": ["Within 1.5 eV of the Fermi level the density of states, per eV and atom and averaged over about 0.1 eV, is highest (0.90) at −1.45 eV. Within 1.5 eV of the Fermi level it is lowest (0.005) at +1.45 eV.", "The remaining notes are on the crystal's structure and ground state.", "Against the structure on which the magnetic orders were first compared, the lowest one's relaxation shifts atoms by up to 0.06 Å.", "The electrons with a U may settle in several states, and this is the lowest that a search found in this cell.", "The crystal comes out as a metal with its U, which suits insulators: a U favours moments, and an order of charges or orbitals that would open a gap can be missed."]}, "run_times": {"this_property": ["Our DFT code, r²SCAN+U single point with density of states (12 atoms, 384 k-points, 2,475-point k-mesh for the density of states, spin-polarised): 81 s on 16 vCPUs (AMD EPYC)."]}}